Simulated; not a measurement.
{"formula": "HfTiZn2In", "space_group": "Amm2", "property": "magnetic ground state among collinear orders", "method": {"name": "r²SCAN", "program": "dft", "known_error": "On metals with no moment on V to Ni or in an f shell in our tests, it told rightly whether a magnet has a net moment or is an antiferromagnet in 4 of 7, gave moments to 7 of 18 that have no magnetic order, and made weak magnets' moments several times too large. Its competing phases and elements may have used any of our builds. Put on one zero, their energies agreed within 0.13 meV per atom in nine of ten, but about one magnetic run in fifty ended in another state."}, "notes": ["The values leave out spin–orbit coupling."], "structure": {"cell": {"a": 3.079, "b": 4.237, "c": 13.39}, "sites": [["Hf", "2a", 0, 0, 0], ["Ti", "2a", 0, 0, 0.2414], ["Zn", "2b", 0.5, 0, 0.4143], ["Zn", "2b", 0.5, 0, 0.8206], ["In", "2b", 0.5, 0, 0.6233]], "relaxed_in": "r²SCAN", "starting_structure": "a calculated one from the Open Quantum Materials Database"}, "values": {"magnetic_order": "none", "kind_of_order_is_decided_in_this_method": true, "net_moment_μB_per_formula_unit": 0.0}, "ground_state": {"method": "r²SCAN", "program": "dft", "energy_above_hull_meV_per_atom": 33}, "notes_on_the_results": {"notes": ["No lower state came from starting with parallel or opposed spins. The first, coarse run had moments, which died in the relaxation."]}}